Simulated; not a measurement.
{"formula": "C22H24Cl2N2O4", "space_group": "P-1", "property": "band gap", "method": {"name": "HSE06, without phonons or spin–orbit coupling, but for the values that name the coupling", "program": "dft", "known_error": ""}, "notes": ["Coordinates of k are in the reciprocal axes of the conventional cell."], "caution": "The crystal's structure or ground state is in some doubt; see the notes after the results.", "values": {"band_gap_eV": 2.63, "gap_type": "direct", "valence_top_at": "zone-boundary point k = (0, 0, 0.5)", "conduction_bottom_at": "zone-boundary point k = (0, 0, 0.5)", "least_direct_gap_eV": 2.63, "band_gap_with_spin_orbit_eV": 2.63}, "structure": {"cell": {"a": 8.481, "b": 8.586, "c": 9.429, "alpha": 119.41, "beta": 116.13, "gamma": 88.46}, "sites": [["C", "2i", 0.0018, 0.0821, 0.1748], ["C", "2i", 0.1104, 0.6459, 0.2733], ["C", "2i", 0.1173, 0.0919, 0.9739], ["C", "2i", 0.1261, 0.1744, 0.1649], ["C", "2i", 0.2752, 0.684, 0.2647], ["C", "2i", 0.3231, 0.833, 0.2601], ["C", "2i", 0.3655, 0.5639, 0.7584], ["C", "2i", 0.4232, 0.2767, 0.7688], ["C", "2i", 0.4743, 0.8543, 0.2415], ["C", "2i", 0.47, 0.4222, 0.7578], ["C", "2i", 0.4789, -0.0117, 0.771], ["H", "2i", 0.0409, 0.7565, 0.2851], ["H", "2i", 0.0176, 0.5162, 0.1466], ["H", "2i", 0.1447, 0.6295, 0.3903], ["H", "2i", 0.2406, 0.9323, 0.2696], ["H", "2i", 0.2889, 0.5337, 0.6157], ["H", "2i", 0.27, 0.5615, 0.806], ["H", "2i", 0.3397, 0.4493, 0.258], ["H", "2i", 0.3063, 0.2644, 0.785], ["H", "2i", 0.3404, 0.9665, 0.7445], ["H", "2i", 0.431, 0.9823, 0.0881], ["H", "2i", 0.4577, 0.7001, 0.848], ["H", "2i", 0.5013, 0.8625, 0.6761], ["O", "2i", 0.2155, 0.1851, 0.963], ["O", "2i", 0.2467, 0.3182, 0.2997], ["N", "2i", 0.3815, 0.5635, 0.2579], ["Cl", "2i", 0.0119, 0.1715, 0.3898]], "relaxed_in": "r²SCAN+rVV10", "starting_structure": "a measured one from the Crystallography Open Database"}, "ground_state": {"method": "r²SCAN+rVV10", "program": "dft", "energy_above_hull_meV_per_atom": 215, "band_gap_eV": 1.84, "magnetic_order": "none"}, "notes_on_the_results": {"notes": ["Spin–orbit coupling doesn't change the gap in r²SCAN on this structure, and so is taken not to change HSE06's.", "The remaining notes are on the crystal's structure and ground state.", "The crystal's relaxation moved far from the starting structure.", "Its volume ends 9% smaller than in the measured structure from which it began. The calculation leaves out thermal and zero-point expansion."]}, "run_times": {"this_property": ["HSE06 single point with band energies (54 atoms, 3×3×3 k-mesh, bands at 7 k-points): 31 s on 32 vCPUs (AMD EPYC).", "r²SCAN single point, 2 runs (54 atoms): 9 s (3×3×3 k-mesh) and 22 s (100 k-points) on 16 vCPUs (AMD EPYC).", "r²SCAN single point with band energies, 2 runs (54 atoms, 3×3×3 k-mesh): 14 s (bands at 46 k-points) and 21 s (bands at 106 k-points) on 16 vCPUs (AMD EPYC).", "r²SCAN+SOC single point with band energies (54 atoms, 3×3×3 k-mesh, with a search for the band edges over many further k-points): 50 s on 16 vCPUs (AMD EPYC).", "Together these used 47 vCPU-minutes.", "Of these, the runs added for a study of the band edges with spin–orbit coupling (methods run: r²SCAN, r²SCAN+SOC) used 31 vCPU-minutes.", "A calculation may also rest on runs that weren't added for it."]}}